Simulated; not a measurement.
{"formula": "Ca3TeSe2", "space_group": "Immm", "property": "effective masses", "method": {"name": "r²SCAN+rVV10 without spin–orbit coupling or phonons, as the bare bands' conductivity masses, averaged over each edge's carriers at 300 K", "program": "The DFT code and BoltzTraP2 26.3.1", "known_error": "In our tests against HSE06 with spin–orbit coupling, r²SCAN's mean masses were 8% off for the electrons of 12 semiconductors and 13% off for the holes of nine, which were mostly too light."}, "notes": ["A carrier's mass is the harmonic mean over directions.", "The distance to the next band is the least at one k-point, among the states within 0.1 eV of the edge.", "Spin–orbit coupling on its heavy atoms can change the masses markedly.", "Coordinates of k are in the reciprocal axes of the conventional cell.", "The remaining notes are on the crystal's structure and ground state.", "The gap in r²SCAN+rVV10 is typically 20 to 30% too narrow, by our tests.", "With spin–orbit coupling a gap in r²SCAN+rVV10 is usually too narrow, so it needn't be nearer the real one than the gap without."], "structure": {"cell": {"a": 4.271, "b": 6.082, "c": 12.859}, "sites": [["Ca", "2a", 0, 0, 0], ["Ca", "4i", 0, 0, 0.3222], ["Te", "2d", 0.5, 0, 0.5], ["Se", "4j", 0.5, 0, 0.1651]], "relaxed_in": "r²SCAN+rVV10", "starting_structure": "a calculated one from the Alexandria database"}, "values": {"electron_mass_mₑ": 0.39, "electron_masses_by_direction_mₑ": {"along b": 0.35, "along a": 0.41, "along c": 0.43}, "electron_density_of_states_mass_mₑ": 0.9, "effective_density_of_conduction_states_at_300_K_per_cm3": 2.1e+19, "conduction_bottom_at": "zone-boundary point k = (0.5, 0, 0.5)", "distance_to_the_next_conduction_band_eV": 0.56, "hole_mass_mₑ": 0.49, "hole_masses_by_direction_mₑ": {"along a": 0.25, "along c": 0.88, "along b": 1.1}, "hole_density_of_states_mass_mₑ": 0.57, "effective_density_of_valence_states_at_300_K_per_cm3": 1.1e+19, "valence_top_at": "Γ", "distance_to_the_next_valence_band_eV": 0.13}, "ground_state": {"method": "r²SCAN+rVV10", "program": "dft", "energy_above_hull_meV_per_atom": 25, "magnetic_order": "none"}, "run_times": {"this_property": ["r²SCAN+rVV10 single point with band energies (6 atoms, 72 k-points, bands at 65 k-points): 11 s on 4 vCPUs (AMD EPYC).", "r²SCAN+rVV10 single point with band energies, 5 runs (6 atoms, 72 k-points): from 7 s (bands at 254 k-points) to 8 s (bands at 320 k-points) on 16 vCPUs (AMD EPYC), summing to 39 s.", "BoltzTraP2, band interpolation and Boltzmann transport (6 atoms, 5 bands, 736 irreducible k-points): 34 s on 4 vCPUs (AMD EPYC).", "Together these used 13 vCPU-minutes."]}}